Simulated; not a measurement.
{"formula": "K2Se", "space_group": "Fm-3m", "property": "relaxed structure and ground state", "method": {"name": "r²SCAN-L", "program": "VASP 6.6.1", "in_general": "The crystal is relaxed with density functional theory in VASP, a plane-wave PAW code, using r²SCAN-L, a meta-GGA functional that takes the density's Laplacian in place of the orbitals' kinetic energy, with spin. DFT starts from a learned potential's guess (PET-MAD or PET-OMat) where that lies near the starting structure, and from the starting structure too where the guess goes far. A few collinear magnetic orders are tried wherever a moment survives, and the relaxation keeps the starting symmetry unless such an order lowers it. All this is at 0 K, for perfectly ordered crystals, without zero-point energy, spin–orbit coupling, a Hubbard U or long-range dispersion forces. VASP gives the energies, forces and stresses, and our own optimiser moves the atoms and the cell, with the stress corrected for the finite cutoff. With moments it converges badly in VASP at these settings. In our tests on 16 small magnets a tenth of its runs failed, and only four crystals had a result after four or more hours on 16 CPUs. Four elements that it doesn't take here converged in it to energies that seem too low by over 0.1 eV per atom, and a compound could do the same.", "caveats": ["In our tests this functional took one or more elements, which it isn't run on, to energies that seem too low by over 0.1 eV per atom. A compound could do the same."]}, "values": {"volume_Å3_per_atom": 37.06, "density_g_per_cm3": 2.35, "formation_energy_eV_per_atom": -1.241, "band_gap_eV": 2.35, "least_direct_gap_eV": 2.47, "magnetic_order": "none"}, "structure": {"cell": {"a": 7.633}, "sites": [["K", "8c", 0.25, 0.25, 0.25], ["Se", "4a", 0, 0, 0]], "relaxed_in": "r²SCAN-L", "starting_structure": "a measured one from the Crystallography Open Database", "before_relaxation": {"space_group": "Fm-3m", "cell": {"a": 7.676}, "sites": [["K", "8c", 0.25, 0.25, 0.25], ["Se", "4a", 0, 0, 0]]}}, "measured": ["Measured at an unlisted temperature: a = 7.676 Å (Zintl et al., Zeitschrift für Elektrochemie und angewandte physikalische Chemie 40, 588, 1934; COD 1011376). Cells that old were often given in kX units, and so may be 0.2% too short. The relaxed volume is 1.7% smaller."], "notes_on_the_results": {"notes": ["Relaxed K₂Se: space group Fm-3m, 3 atoms in the primitive cell, 37.06 Å³ per atom, 2.35 g/cm³", "Neighbours: K has 4 Se at 3.31 Å [KSe₄ tetrahedron]. Se has 8 K at 3.31 Å [SeK₈ cube]. The shortest K–K distance is 3.82 Å.", "Formation energy: −1.241 eV per atom, from bcc K (space group Im-3m) and trigonal Se (space group P3_121).", "Magnetism: no moments survive from a start with parallel spins.", "Band gap (r²SCAN-L): 2.35 eV, indirect, from X to Γ. The least direct gap is 2.47 eV, at Γ."]}, "run_times": {"this_calculation": ["VASP, r²SCAN-L single point (3 atoms, 4×4×4 k-mesh, spin-polarised, light settings): 92 s on 4 vCPUs (Intel Xeon).", "The learned potential PET-OMat, finite-difference Hessian to precondition DFT's relaxation, 2 runs (3 atoms): 9 to 10 s each on 4 vCPUs.", "VASP, r²SCAN-L relaxation, 2 runs (3 atoms, 3 steps): 4.8 min (4×4×4 k-mesh) and 5.5 min (6×6×6 k-mesh) on 4 vCPUs (AMD EPYC).", "VASP, r²SCAN-L single point with band energies (3 atoms, 5×5×5 k-mesh, bands at 41 k-points): 64 s on 4 vCPUs (Intel Xeon).", "Together these used 53 vCPU-minutes."]}}